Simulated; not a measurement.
{"formula": "Li3MnO2F2", "space_group": "Cmmm", "property": "refractive index and optical absorption", "method": {"name": "r²SCAN+U by independent particles, moved to HSE06's gap, without excitons, local fields, phonons or spin–orbit coupling", "program": "dft", "known_error": "We have no test on magnets, and in our tests on 54 other crystals with direct gaps over 1.2 eV, it missed the refractive index measured below the gap by 3% on average."}, "notes": ["In a magnet one shift for all transitions is crude, and those within an ion's own shell, which colour many such crystals, are missing.", "The onsets share the error of HSE06's gap. In our tests on 44 magnetic insulators of 3d metals, HSE06 missed the measured gap, mostly an edge of absorption, by 0.7 eV on average, and was usually too wide.", "The remaining notes are on the crystal's structure and ground state.", "In our tests on oxides, the gap in r²SCAN with a U missed measured ones by 0.5 eV on average, and was about as often too wide as too narrow.", "r²SCAN+U can choose the wrong magnetic order, or give one to a crystal that really has none."], "caution": "Some of these results are doubtful; see the notes after them.", "structure": {"cell": {"a": 5.701, "b": 8.71, "c": 2.805}, "sites": [["Li", "2a", 0, 0, 0], ["Li", "4f", 0.25, 0.25, 0.5], ["Mn", "2b", 0.5, 0, 0], ["O", "4h", 0.272, 0, 0.5], ["F", "4i", 0, 0.2394, 0]], "relaxed_in": "r²SCAN+U (U = 1.7 eV on Mn)", "starting_structure": "a calculated one from the Materials Project"}, "values": {"refractive_index_at_long_wavelengths": 1.72, "electronic_permittivity": 2.97, "refractive_index_at_589_nm": 1.75, "refractive_index_at_589_nm_by_polarisation": {"along a": 1.78, "along b": 1.57, "along c": 1.89}, "birefringence_at_long_wavelengths": 0.291, "birefringence_at_589_nm": 0.323, "abbe_number": 36, "onset_of_direct_absorption_at_1_per_μm_eV": 4.81, "onset_above_band_gap_eV": 0.05, "onset_of_direct_absorption_at_10_per_μm_eV": 5.51, "direct_absorption_at_589_nm_per_μm": 0, "efficiency_of_an_ideal_solar_cell_0.5_μm_thick_by_direct_absorption_percent": 0.0}, "ground_state": {"method": "r²SCAN+U", "program": "dft", "energy_above_hull_meV_per_atom": 34, "magnetic_order": "antiferromagnetic"}, "notes_on_the_results": {"notes": ["Every transition is moved up by 1.59 eV, which makes the least direct gap 4.80 eV, as in HSE06. The band gap in HSE06 is 4.76 eV, and without phonons nothing is absorbed between the two.", "The transition across r²SCAN+U's least direct gap is forbidden or nearly so: its Kane energy 2|p|²/m is under 0.01 eV. The first transition at that point whose mean Kane energy is 1 eV or more lies 1.11 eV higher.", "Some polarisation reaches 1 per μm at 4.80 eV, and each has done so by 5.08 eV. But they don't all reach it at once until 6.26 eV. By axis, it is first reached at 4.80 eV along a, 4.81 eV along b and 5.07 eV along c.", "Up to 12 eV, the mean ε₂, smoothed by 0.1 eV, has 5 peaks, of which the lowest in energy and the most prominent are 2.4 at 5.9 eV, 3.7 at 6.8 eV, 2.9 at 7.3 eV and 2.9 at 8.1 eV.", "The order of its spins splits polarisations that the given structure makes alike, so the spread of the onsets is unsure, and the birefringence may owe something to that order.", "The remaining notes are on the crystal's structure and ground state.", "Learned potentials relaxed some other structures of this formula and put them higher, and DFT didn't calculate them, so one may still be lower."]}, "run_times": {"this_property": ["HSE06 single point with band energies (16 atoms, 48 k-points, bands at 6 k-points, spin-polarised): 12 s on 16 vCPUs (AMD EPYC).", "r²SCAN+U single point with independent-particle optics (16 atoms, 280 k-points, 140-point k-mesh for the optics, 97 bands, k·p interpolation between the k-points, spin-polarised): 53 s on 16 vCPUs (Intel Xeon).", "r²SCAN+U single point with independent-particle optics (16 atoms, 280 k-points, 1 k-point for the optics, 33 empty bands, spin-polarised): 28 s on 16 vCPUs (Intel Xeon).", "Together these used 25 vCPU-minutes."]}}